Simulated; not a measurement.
{"formula": "MnTaSe4", "space_group": "C2/m", "property": "relaxed structure and formation energy", "method": {"name": "r²SCAN+rVV10", "program": "dft", "known_error": "On layered crystals in our tests, it missed measured formation enthalpies by 0.08 eV per atom and volumes by 1.9% on average. Its competing phases and elements may have used any of our builds. Put on one zero, their energies agreed within 0.13 meV per atom in nine of ten, but about one magnetic run in fifty ended in another state."}, "notes": ["A learned potential took the relaxation's first steps, and DFT finished it. No distortion of lower symmetry was looked for, except any that an order of spins or orbitals brings, so the crystal may be unstable against one.", "The values with spin–orbit coupling rest on a further run, with no atom moved and the spins started along c. All the others leave it out.", "The hull is built from a list of measured and predicted phases of these elements, in the same method. Most of those were relaxed by a learned potential and then loosely by DFT, which in a few left the potential's cell as it was.", "In our tests the cohesive energies of 22 transition metals missed by 0.4 eV per atom on average, and a compound carries its elements' errors in proportion.", "The states at the Fermi level are averaged over about 0.1 eV.", "A label such as Se1 counts that element's sites, in the structure's order.", "The formation energy is relative to antiferromagnetic δ-Mn (lower in r²SCAN+rVV10 than its usual form), bcc Ta and trigonal Se.", "Our list of phases has no other structure of this formula, so none was compared.", "Without a U, r²SCAN+rVV10 can turn an insulating sulfide or selenide with moments into a metal, as r²SCAN did GaV₄S₈ in our tests, though most such metals had no gap in HSE06 either.", "r²SCAN+rVV10 can give a metal moments that are too large, or that the real one lacks, and can choose the wrong order."], "structure": {"cell": {"a": 13.567, "b": 3.583, "c": 6.21, "beta": 116.84}, "sites": [["Mn", "2a", 0, 0, 0], ["Ta", "2d", 0, 0.5, 0.5], ["Se", "4i", 0.1262, 0, 0.7978], ["Se", "4i", 0.3758, 0, 0.7082]], "relaxed_in": "r²SCAN+rVV10", "before_relaxation": {"source": "a calculated one from the Alexandria database", "space_group": "C2/m", "cell": {"a": 14.753, "b": 3.544, "c": 6.094, "beta": 114.38}, "sites": [["Mn", "2a", 0, 0, 0], ["Ta", "2d", 0, 0.5, 0.5], ["Se", "4i", 0.1172, 0, 0.7944], ["Se", "4i", 0.3865, 0, 0.7265]]}}, "values": {"formation_energy_eV_per_atom": -0.794, "energy_above_hull_meV_per_atom": 24, "cohesive_energy_eV_per_atom": 4.56, "band_gap_eV": 0.0, "states_at_fermi_level_per_eV_per_atom": 0.29, "unenhanced_sommerfeld_coefficient_mJ_per_K2_per_mol_of_atoms": 0.69, "density_g_per_cm3": 6.8, "volume_Å3_per_atom": 22.44, "magnetic_order": "ferromagnetic", "kind_of_order_is_decided_in_this_method": true, "net_moment_μB_per_formula_unit": 3.89, "formation_energy_with_spin_orbit_eV_per_atom": -0.794, "band_gap_with_spin_orbit_eV": 0.0, "states_at_fermi_level_with_spin_orbit_per_eV_per_atom": 0.3, "dimensions_of_bonding": 2, "is_polar": false, "nearest_neighbours_Å": {"Mn–Se": 2.54, "Ta–Se": 2.55}, "neighbours": {"Mn": "6 Se (2 at 2.54 and 4 at 2.56 Å) [MnSe₆ octahedron]", "Ta": "6 Se (2 at 2.55 and 4 at 2.59 Å) [TaSe₆ octahedron]", "Se1": "1 Mn at 2.54 Å and 2 Ta at 2.59 Å", "Se2": "1 Ta at 2.55 Å and 2 Mn at 2.56 Å"}, "shortest_distances_of_other_pairs_Å": {"Mn–Mn": 3.58, "Ta–Ta": 3.58, "Mn–Ta": 3.58}, "lowest_mixture_of_other_formulas": [{"formula": "TaSe3", "space_group": "P2_1/m", "share_of_atoms": 0.667, "formation_energy_eV_per_atom": -0.762, "structure_is_from": "the Materials Project"}, {"formula": "MnSe", "space_group": "P6_3/mmc", "share_of_atoms": 0.333, "formation_energy_eV_per_atom": -0.93, "structure_is_from": "the Materials Project"}], "energy_above_that_mixture_meV_per_atom": 24}, "notes_on_the_results": {"notes": ["Through its 6 Se, Mn shares edges with 2 Mn and 4 Ta. Through its 6 Se, Ta shares edges with 4 Mn and 2 Ta.", "The strongest bonds, judged by their lengths, form layers, and the shortest contact between those is Se–Se at 3.63 Å.", "Its electrons could fill whole bands, but these overlap the next by at least 0.88 eV."]}, "run_times": {"relaxation_and_ground_state": ["The learned potential PET-OMat, first guess at the structure, which DFT may not use (6 atoms): 9 s on 4 vCPUs (AMD EPYC).", "r²SCAN+rVV10 single point, 2 runs (6 atoms, spin-polarised): 10 s (60 k-points) and 14 s (240 k-points, light settings) on 4 vCPUs (AMD EPYC).", "r²SCAN+rVV10 single point, 15 runs (spin-polarised, light settings): from 5 s (6 atoms, 288 k-points) to 39 s (24 atoms, 72 k-points) on 16 vCPUs, summing to 3.2 min.", "r²SCAN+rVV10 relaxation, 9 runs (spin-polarised): from 17 s (6 atoms, 288 k-points, 5 steps) to 2.4 min (24 atoms, 160 k-points, 5 steps) on 16 vCPUs (AMD EPYC), summing to 7.6 min.", "r²SCAN+rVV10 single point with band energies (6 atoms, 640 k-points, bands at 414 k-points, spin-polarised): 23 s on 16 vCPUs (AMD EPYC).", "r²SCAN+rVV10 single point with density of states (6 atoms, 135 k-points, 1,080-point k-mesh for the density of states, spin-polarised): 12 s on 16 vCPUs (AMD EPYC).", "r²SCAN+rVV10+SOC single point with density of states (6 atoms, 135 k-points, 1,080-point k-mesh for the density of states): 51 s on 16 vCPUs (AMD EPYC).", "Together these used 3.3 vCPU-hours."]}}